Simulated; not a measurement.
{"material": "amorphous Si₉₁Al₉ oxynitride with 81% N", "family": "silicate glasses and oxynitrides", "design": {"base": "Si", "second": "Al", "second_percent": 9, "third": null, "third_percent": 0, "fourth": null, "fourth_percent": 0, "nitrogen": 81}, "nominal_atomic_percent": {"Al": 3.76, "N": 47.13, "O": 11.06, "Si": 38.05}, "method": "One cell of this glass, which learned potentials quenched from the melt and DFT then relaxed. One cell's values scatter about the glass's. Springs kept the hot anions from pairing. So fast a quench leaves more disorder than a real glass has, and the composition may really crystallise or unmix. VASP then calculated the cells in r²SCAN+rVV10 at one k-point, without spin. A cell counts as relaxed if no force is over 0.15 eV/Å. A learned potential proposes how the ions follow a strain or a field, and directions in which it slides are pinned. That can leave one cell's modulus a fifth too high. The moduli are Voigt's averages, an upper bound. Neighbours are counted within 1.32 times the cation's usual distance to its three nearest anions, and their means are over the cations. The mean bond length averages each kind of bond's median. The formation energy is from the elements' crystals and molecules, whose runs had their own cutoff and k-meshes, with no correction. The electrons' responses are plain r²SCAN's. The spectrum is of independent electrons on a finer mesh, with the empty bands raised by HSE06's shift. Tauc's line is fitted where α is 30,000 to 200,000 per cm, and no gap is given where it ends well below the cells' lowest transitions. The index is at 633 nm, from ε∞ in a finite field, with that spectrum's dispersion.", "check_against_measurements": {"summary": "Against measurements on dense films and bulk glasses of oxides and oxynitrides, this method's mean error, and its root-mean-square error in a change, were: density 1% low and 5% (45 cases); Young's modulus 18% low and 21% (29 cases); index 1% high and 3% (34 cases); dielectric constant κ 3% low and 37% (76 cases); Tauc gap 13% low and 23% (31 cases, and 1 with no value). Over amorphous materials of all sorts, they were 1% high and 2% for 50 bond lengths, and 1% high and 13% for 53 coordination numbers. No formation energy or thermal conductivity was compared.", "properties": {"density": {"bar": "met", "least_change_taken_as_resolved": "12%"}, "Young's modulus": {"bar": "missed, with an error in a change of 21% (23% among films), against a bar of 11% and 64% for predicting no change", "least_change_taken_as_resolved": "26%"}, "refractive index": {"bar": "missed, with an error in a change of 4.1% among films, against a bar of 3.5% and 19% for predicting no change", "least_change_taken_as_resolved": "7%"}, "dielectric constant κ": {"bar": "missed, with an error in a change of 37% (45% among films), against a bar of 15% and 90% for predicting no change", "least_change_taken_as_resolved": "57%"}, "Tauc gap": {"bar": "missed, with an error in a change of 23%, against a bar of 9% and 39% for predicting no change", "least_change_taken_as_resolved": "26%"}, "mean bond length": {"bar": "missed, with an error in a change of 2.7% among films, against a bar of 2% and 22% for predicting no change", "least_change_taken_as_resolved": "4%"}, "mean coordination number": {"bar": "missed, with an error in a change of 13% (15% among films), against a bar of 10% and 69% for predicting no change", "least_change_taken_as_resolved": "17%"}}}, "atoms_in_the_cell": {"Al": 4, "N": 46, "O": 11, "Si": 37}, "density_g_per_cm3": 2.955, "youngs_modulus_gpa": 228.182, "mean_coordination": 4.024, "mean_bond_length_angstrom": 1.739, "formation_energy_ev_per_atom": -1.393, "static_dielectric_constant": 7.779, "refractive_index": 1.943, "tauc_gap_ev": 4.887, "bulk_modulus_gpa": 153.469, "shear_modulus_gpa": 91.113, "electronic_dielectric_constant": 3.678, "hse06_gap_between_levels_at_gamma_ev": 4.285, "failures": [], "structure_from_the_learned_potential": {"cubic_cell_side_angstrom": 10.338, "positions_angstrom": {"Al": [[9.213, 1.834, 7.083], [3.808, 2.059, 6.037], [6.585, 0.731, 8.721], [10.086, 9.859, 5.949]], "N": [[5.827, 9.6, 2.786], [3.609, 9.084, 4.153], [2.173, 3.352, 2.387], [4.506, 0.091, 0.641], [2.73, 0.514, 2.188], [1.79, 6.787, 0.236], [3.777, 4.869, 0.78], [7.227, 9.982, 7.415], [6.118, 9.257, 5.422], [3.539, 3.19, 7.493], [8.544, 9.678, 1.239], [10.09, 1.419, 10.069], [1.167, 4.142, 10.016], [4.775, 6.935, 4.143], [8.528, 2.065, 2.149], [6.424, 4.162, 1.656], [2.663, 2.352, 4.605], [8.565, 0.798, 5.258], [7.71, 4.936, 7.881], [4.787, 4.039, 4.103], [3.269, 8.681, 7.098], [4.756, 0.908, 8.391], [5.183, 5.251, 6.513], [8.788, 5.053, 2.932], [4.957, 1.935, 2.944], [4.027, 7.718, 1.655], [0.028, 8.903, 9.419], [6.265, 8.601, 0.223], [9.763, 8.162, 6.624], [0.049, 0.522, 7.419], [2.11, 6.567, 2.748], [5.761, 7.398, 7.983], [8.302, 7.613, 9.282], [1.224, 9.645, 4.808], [3.314, 2.39, 10.321], [10.125, 3.043, 4.402], [0.074, 6.109, 8.324], [5.716, 1.72, 5.581], [5.699, 3.495, 9.364], [3.016, 5.945, 8.286], [9.415, 5.367, 5.765], [9.685, 7.156, 1.346], [10.012, 3.367, 7.784], [7.403, 7.068, 6.161], [7.619, 3.193, 4.137], [2.218, 0.193, 9.273]], "O": [[3.844, 8.336, 9.463], [7.254, 1.149, 10.253], [7.305, 7.499, 2.425], [9.267, 7.444, 4.05], [7.573, 2.174, 7.913], [0.409, 1.12, 3.178], [1.013, 8.951, 2.113], [2.966, 5.284, 5.601], [8.594, 3.614, 9.985], [2.99, 0.537, 6.479], [6.013, 5.997, 10.121]], "Si": [[9.022, 7.045, 5.599], [3.111, 6.346, 1.217], [5.317, 8.631, 4.139], [3.625, 2.999, 3.339], [0.498, 0.189, 8.999], [3.39, 10.241, 8.027], [1.449, 10.136, 3.135], [1.468, 5.732, 9.264], [9.458, 4.924, 7.451], [3.563, 4.82, 7.091], [2.955, 0.773, 0.418], [0.992, 7.381, 1.661], [6.673, 7.335, 9.548], [7.781, 3.685, 2.325], [6.851, 0.444, 5.848], [6.57, 5.927, 7.106], [5.486, 4.573, 0.415], [10.147, 3.122, 9.508], [9.05, 4.347, 4.464], [4.54, 0.428, 2.335], [5.93, 2.734, 4.217], [7.352, 3.543, 8.853], [8.632, 1.044, 0.742], [3.878, 7.443, 8.115], [8.719, 6.727, 2.669], [4.504, 5.463, 4.948], [2.719, 9.435, 5.594], [4.317, 2.526, 8.886], [3.396, 7.57, 3.268], [8.96, 1.842, 3.846], [7.022, 8.962, 1.72], [4.617, 8.772, 0.477], [9.206, 8.422, 0.243], [9.746, 7.737, 8.273], [6.667, 8.489, 6.825], [2.498, 3.662, 0.723], [1.265, 2.559, 3.685]]}}, "structure_relaxed_by_dft": {"cubic_cell_side_angstrom": 10.341, "positions_angstrom": {"Al": [[9.209, 1.833, 7.088], [3.815, 2.059, 6.042], [6.585, 0.744, 8.722], [10.092, 9.863, 5.95]], "N": [[5.828, 9.6, 2.782], [3.61, 9.086, 4.147], [2.169, 3.349, 2.389], [4.507, 0.087, 0.639], [2.726, 0.508, 2.185], [1.782, 6.793, 0.233], [3.769, 4.87, 0.769], [7.216, 9.988, 7.426], [6.128, 9.256, 5.427], [3.534, 3.196, 7.493], [8.549, 9.68, 1.248], [10.096, 1.421, 10.077], [1.159, 4.148, 10.02], [4.789, 6.943, 4.148], [8.521, 2.056, 2.155], [6.401, 4.136, 1.675], [2.664, 2.357, 4.614], [8.569, 0.797, 5.268], [7.716, 4.931, 7.886], [4.788, 4.045, 4.1], [3.282, 8.68, 7.093], [4.757, 0.916, 8.39], [5.188, 5.258, 6.518], [8.779, 5.053, 2.925], [4.949, 1.933, 2.95], [4.034, 7.71, 1.646], [0.024, 8.914, 9.417], [6.269, 8.603, 0.22], [9.768, 8.165, 6.623], [0.048, 0.526, 7.42], [2.113, 6.575, 2.745], [5.767, 7.393, 7.99], [8.306, 7.609, 9.292], [1.225, 9.647, 4.807], [3.307, 2.392, 10.321], [10.128, 3.048, 4.399], [0.069, 6.113, 8.321], [5.712, 1.722, 5.579], [5.696, 3.502, 9.369], [3.019, 5.947, 8.294], [9.412, 5.364, 5.77], [9.688, 7.153, 1.343], [10.013, 3.36, 7.79], [7.412, 7.072, 6.17], [7.626, 3.192, 4.139], [2.22, 0.194, 9.267]], "O": [[3.848, 8.346, 9.46], [7.268, 1.152, 10.247], [7.306, 7.492, 2.411], [9.268, 7.438, 4.047], [7.571, 2.177, 7.911], [0.4, 1.122, 3.184], [1.006, 8.954, 2.113], [2.975, 5.299, 5.6], [8.597, 3.615, 9.999], [3.0, 0.532, 6.477], [6.014, 5.994, 10.137]], "Si": [[9.028, 7.044, 5.599], [3.107, 6.351, 1.204], [5.329, 8.638, 4.141], [3.622, 3.003, 3.344], [0.502, 0.193, 8.999], [3.399, 10.242, 8.03], [1.45, 10.14, 3.135], [1.461, 5.738, 9.262], [9.461, 4.921, 7.455], [3.567, 4.827, 7.094], [2.959, 0.772, 0.411], [0.988, 7.379, 1.666], [6.678, 7.328, 9.559], [7.778, 3.68, 2.322], [6.85, 0.45, 5.854], [6.581, 5.928, 7.113], [5.481, 4.57, 0.427], [10.148, 3.122, 9.514], [9.052, 4.352, 4.461], [4.543, 0.426, 2.331], [5.929, 2.737, 4.21], [7.351, 3.546, 8.861], [8.637, 1.043, 0.747], [3.884, 7.444, 8.118], [8.72, 6.725, 2.661], [4.516, 5.472, 4.948], [2.72, 9.437, 5.589], [4.31, 2.533, 8.887], [3.406, 7.569, 3.263], [8.969, 1.836, 3.85], [7.023, 8.965, 1.719], [4.622, 8.773, 0.478], [9.214, 8.426, 0.245], [9.746, 7.743, 8.275], [6.674, 8.489, 6.833], [2.49, 3.663, 0.724], [1.268, 2.565, 3.696]]}}, "run_times": ["melt and quench on the learned potential PET-MAD-S 1.6 (with VASP's single points, to correct its pressure), 6 runs (98 to 103 atoms): 5,552 to 8,098 s each on 4 vCPUs (AMD EPYC).", "r²SCAN+rVV10 relaxation in VASP, 6 runs (98 to 103 atoms): 167 to 418 s each on 16 vCPUs (AMD EPYC, Intel Xeon).", "r²SCAN response to a field in VASP, 4 runs (98 to 103 atoms): 414 to 1,037 s each on 16 vCPUs (AMD EPYC, Intel Xeon).", "r²SCAN+rVV10 force constants in VASP, 4 runs (98 to 103 atoms): 406 to 541 s each on 16 vCPUs (AMD EPYC, Intel Xeon).", "r²SCAN+rVV10 elastic constants in VASP, 6 runs (98 to 103 atoms): 556 to 787 s each on 16 vCPUs (AMD EPYC, Intel Xeon).", "HSE06 levels in VASP, 4 runs (98 to 103 atoms): 55 to 114 s each on 16 vCPUs (AMD EPYC, Intel Xeon).", "r²SCAN optical spectrum in VASP, 4 runs (98 to 103 atoms): 273 to 479 s each on 16 vCPUs (AMD EPYC, Intel Xeon)."]}